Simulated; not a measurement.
{"material": "amorphous Hf₄₆Zr₄₀Al₁₄ oxide", "family": "amorphous high-κ oxides", "design": {"base": "Hf", "second": "Al", "second_percent": 14, "third": "Zr", "third_percent": 40, "fourth": null, "fourth_percent": 0, "nitrogen": 0}, "nominal_atomic_percent": {"Al": 4.78, "Hf": 15.7, "O": 65.87, "Zr": 13.65}, "method": "One cell of this glass, which learned potentials quenched from the melt and DFT then relaxed. One cell's values scatter about the glass's. Springs kept the hot anions from pairing. So fast a quench leaves more disorder than a real glass has, and the composition may really crystallise or unmix. VASP then calculated the cells in r²SCAN+rVV10 at one k-point, without spin. A cell counts as relaxed if no force is over 0.15 eV/Å. A learned potential proposes how the ions follow a strain or a field, and directions in which it slides are pinned. That can leave one cell's modulus a fifth too high. The moduli are Voigt's averages, an upper bound. Neighbours are counted within 1.32 times the cation's usual distance to its three nearest anions, and their means are over the cations. The mean bond length averages each kind of bond's median. The formation energy is from the elements' crystals and molecules, whose runs had their own cutoff and k-meshes, with no correction. The electrons' responses are plain r²SCAN's. The spectrum is of independent electrons on a finer mesh, with the empty bands raised by HSE06's shift. Tauc's line is fitted where α is 30,000 to 200,000 per cm, and no gap is given where it ends well below the cells' lowest transitions. The index is at 633 nm, from ε∞ in a finite field, with that spectrum's dispersion.", "check_against_measurements": {"summary": "Against measurements on dense films and bulk glasses of oxides and oxynitrides, this method's mean error, and its root-mean-square error in a change, were: density 1% low and 5% (45 cases); Young's modulus 18% low and 21% (29 cases); index 1% high and 3% (34 cases); dielectric constant κ 3% low and 37% (76 cases); Tauc gap 13% low and 23% (31 cases, and 1 with no value). Over amorphous materials of all sorts, they were 1% high and 2% for 50 bond lengths, and 1% high and 13% for 53 coordination numbers. No formation energy or thermal conductivity was compared.", "properties": {"density": {"bar": "met", "least_change_taken_as_resolved": "12%"}, "Young's modulus": {"bar": "missed, with an error in a change of 21% (23% among films), against a bar of 11% and 64% for predicting no change", "least_change_taken_as_resolved": "26%"}, "refractive index": {"bar": "missed, with an error in a change of 4.1% among films, against a bar of 3.5% and 19% for predicting no change", "least_change_taken_as_resolved": "7%"}, "dielectric constant κ": {"bar": "missed, with an error in a change of 37% (45% among films), against a bar of 15% and 90% for predicting no change", "least_change_taken_as_resolved": "57%"}, "Tauc gap": {"bar": "missed, with an error in a change of 23%, against a bar of 9% and 39% for predicting no change", "least_change_taken_as_resolved": "26%"}, "mean bond length": {"bar": "missed, with an error in a change of 2.7% among films, against a bar of 2% and 22% for predicting no change", "least_change_taken_as_resolved": "4%"}, "mean coordination number": {"bar": "missed, with an error in a change of 13% (15% among films), against a bar of 10% and 69% for predicting no change", "least_change_taken_as_resolved": "17%"}}}, "known_limit": "In the comparison with measurements, five of nine films with much La or Zr had a calculated κ of 1.6 to 1.8 times the measured one, though two of LaLuO₃ had a third too little. So a rise in κ that comes from adding either may not be real.", "atoms_in_the_cell": {"Al": 4, "Hf": 16, "O": 66, "Zr": 14}, "density_g_per_cm3": 7.069, "youngs_modulus_gpa": 148.248, "mean_coordination": 6.088, "mean_bond_length_angstrom": 2.079, "formation_energy_ev_per_atom": -3.654, "bulk_modulus_gpa": 132.339, "shear_modulus_gpa": 56.441, "failures": [], "structure_from_the_learned_potential": {"cubic_cell_side_angstrom": 10.785, "positions_angstrom": {"Al": [[2.98, 6.249, 1.333], [0.088, 7.912, 1.64], [1.07, 8.307, 9.369], [8.299, 4.344, 6.559]], "Hf": [[3.836, 8.022, 6.203], [9.111, 1.261, 10.163], [3.55, 5.336, 8.751], [5.37, 10.345, 4.483], [6.006, 2.415, 1.02], [8.397, 4.661, 10.109], [9.067, 1.961, 2.559], [0.744, 5.308, 7.093], [8.989, 10.352, 4.918], [3.044, 5.282, 4.897], [2.574, 2.662, 1.962], [6.009, 3.298, 4.216], [7.815, 9.263, 1.605], [1.205, 2.236, 9.043], [0.742, 5.157, 10.367], [0.466, 2.547, 5.395]], "O": [[9.147, 7.843, 1.245], [7.881, 6.62, 9.51], [5.74, 10.011, 9.107], [4.209, 3.731, 5.006], [1.645, 4.184, 8.702], [9.465, 3.974, 2.929], [7.674, 1.401, 8.667], [1.172, 3.882, 1.158], [9.056, 10.495, 7.058], [3.152, 10.122, 10.569], [2.188, 8.078, 4.971], [0.27, 9.854, 5.475], [10.351, 1.176, 1.206], [1.165, 6.495, 1.258], [5.227, 0.711, 0.809], [10.684, 7.076, 6.666], [8.132, 2.563, 0.572], [0.206, 0.455, 9.55], [7.07, 2.22, 2.887], [9.755, 1.545, 4.475], [10.106, 5.572, 8.721], [3.786, 9.723, 3.236], [5.272, 1.118, 7.397], [10.171, 6.647, 3.126], [10.031, 4.063, 6.26], [1.345, 3.165, 3.578], [7.123, 0.05, 5.492], [7.285, 7.48, 2.999], [10.24, 3.129, 9.771], [5.287, 6.084, 9.014], [8.718, 10.612, 2.921], [6.185, 9.893, 2.731], [4.282, 3.671, 7.717], [6.951, 5.097, 3.845], [6.991, 3.283, 5.974], [0.773, 8.88, 0.243], [7.156, 5.015, 0.872], [6.233, 8.516, 0.468], [2.085, 0.723, 2.437], [2.03, 1.198, 5.217], [4.707, 6.451, 5.11], [2.78, 6.137, 6.886], [2.826, 5.36, 2.877], [3.653, 10.073, 5.849], [5.747, 8.609, 5.54], [9.77, 5.328, 0.652], [3.063, 5.151, 10.721], [4.285, 8.315, 8.121], [0.258, 1.641, 7.247], [0.681, 9.015, 2.955], [1.646, 6.674, 9.207], [8.867, 8.345, 4.984], [2.744, 1.255, 8.053], [7.822, 4.078, 8.242], [1.906, 9.371, 8.207], [7.98, 6.086, 6.34], [4.537, 3.112, 2.242], [4.927, 1.488, 4.715], [3.775, 7.74, 1.215], [8.3, 10.432, 0.086], [10.256, 8.689, 8.658], [5.76, 3.218, 10.018], [1.979, 3.718, 6.187], [2.155, 1.837, 0.055], [0.967, 5.657, 4.836], [7.377, 8.531, 7.842]], "Zr": [[3.62, 2.077, 6.26], [6.826, 6.981, 4.858], [1.234, 0.05, 0.701], [4.605, 9.536, 1.315], [8.271, 5.861, 2.224], [2.082, 10.142, 4.203], [8.99, 7.271, 7.931], [0.119, 7.682, 4.74], [7.037, 10.594, 7.599], [6.139, 2.894, 8.162], [3.781, 10.335, 8.673], [6.117, 7.86, 9.332], [0.215, 10.366, 7.506], [0.514, 4.929, 2.787]]}}, "structure_relaxed_by_dft": {"cubic_cell_side_angstrom": 10.755, "positions_angstrom": {"Al": [[2.945, 6.254, 1.3], [0.081, 7.888, 1.63], [1.088, 8.26, 9.346], [8.29, 4.35, 6.489]], "Hf": [[3.817, 8.007, 6.186], [9.103, 1.235, 10.126], [3.512, 5.297, 8.751], [5.361, 10.335, 4.462], [6.022, 2.513, 1.032], [8.167, 4.586, 10.105], [9.042, 1.936, 2.541], [0.743, 5.304, 7.079], [8.973, 10.338, 4.901], [3.033, 5.277, 4.882], [2.593, 2.682, 1.924], [5.977, 3.313, 4.186], [7.79, 9.227, 1.603], [1.201, 2.22, 9.001], [0.63, 5.094, 10.337], [0.47, 2.55, 5.374]], "O": [[9.118, 7.8, 1.228], [7.799, 6.558, 9.537], [5.725, 9.984, 9.097], [4.236, 3.76, 5.069], [1.617, 4.162, 8.683], [9.463, 3.937, 2.966], [7.67, 1.379, 8.625], [1.125, 3.851, 1.166], [9.038, 10.422, 7.044], [3.141, 10.123, 10.51], [2.177, 8.056, 4.958], [0.267, 9.815, 5.444], [10.341, 1.145, 1.201], [1.11, 6.443, 1.22], [5.16, 0.839, 0.767], [10.631, 7.065, 6.653], [8.147, 2.504, 0.619], [0.223, 0.427, 9.514], [7.04, 2.217, 2.876], [9.752, 1.524, 4.456], [10.066, 5.545, 8.691], [3.784, 9.672, 3.232], [5.256, 1.095, 7.372], [10.151, 6.636, 3.109], [10.014, 4.065, 6.215], [1.429, 3.181, 3.584], [7.112, 0.07, 5.468], [7.225, 7.474, 2.974], [10.216, 3.081, 9.745], [5.255, 6.047, 8.966], [8.688, 10.585, 2.905], [6.16, 9.952, 2.683], [4.271, 3.607, 7.787], [6.989, 5.093, 3.902], [6.973, 3.258, 5.959], [0.787, 8.847, 0.244], [7.032, 4.924, 1.018], [6.199, 8.51, 0.484], [2.125, 0.74, 2.424], [2.014, 1.19, 5.209], [4.693, 6.461, 5.084], [2.778, 6.118, 6.869], [2.804, 5.4, 2.862], [3.64, 10.061, 5.834], [5.737, 8.623, 5.548], [9.618, 5.25, 0.627], [3.074, 5.091, 10.72], [4.283, 8.284, 8.099], [0.241, 1.629, 7.213], [0.68, 8.995, 2.935], [1.625, 6.613, 9.189], [8.822, 8.327, 4.934], [2.713, 1.231, 8.005], [7.856, 4.074, 8.164], [1.913, 9.306, 8.16], [7.969, 6.09, 6.342], [4.553, 3.197, 2.274], [4.905, 1.504, 4.688], [3.713, 7.764, 1.148], [8.297, 10.362, 0.058], [10.239, 8.645, 8.654], [6.122, 3.372, 9.964], [1.977, 3.71, 6.181], [2.161, 1.848, 0.038], [0.962, 5.648, 4.836], [7.349, 8.474, 7.841]], "Zr": [[3.605, 2.075, 6.245], [6.822, 6.999, 4.859], [1.253, 0.044, 0.697], [4.582, 9.561, 1.291], [8.24, 5.834, 2.242], [2.078, 10.124, 4.18], [8.967, 7.22, 7.965], [0.112, 7.66, 4.734], [7.021, 10.532, 7.571], [6.182, 2.88, 8.069], [3.783, 10.31, 8.616], [6.073, 7.821, 9.326], [0.228, 10.32, 7.478], [0.515, 4.912, 2.798]]}}, "run_times": ["melt and quench on the learned potential PET-MAD-S 1.6 (with VASP's single points, to correct its pressure), 6 runs (99 to 100 atoms): 4,937 to 8,774 s each on 4 vCPUs (AMD EPYC).", "r²SCAN+rVV10 relaxation in VASP, 6 runs (99 to 100 atoms): 315 to 818 s each on 16 vCPUs (AMD EPYC).", "r²SCAN response to a field in VASP, 4 runs (99 to 100 atoms): 896 to 1,646 s each on 16 vCPUs (AMD EPYC, Intel Xeon).", "r²SCAN+rVV10 force constants in VASP, 4 runs (99 to 100 atoms): 613 to 722 s each on 16 vCPUs (AMD EPYC, Intel Xeon).", "r²SCAN+rVV10 elastic constants in VASP, 6 runs (99 to 100 atoms): 687 to 1,937 s each on 16 vCPUs (AMD EPYC, Intel Xeon).", "HSE06 levels in VASP, 4 runs (99 to 100 atoms): 230 to 304 s each on 16 vCPUs (AMD EPYC).", "r²SCAN optical spectrum in VASP, 4 runs (99 to 100 atoms): 621 to 952 s each on 16 vCPUs (AMD EPYC)."]}